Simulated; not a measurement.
{"formula": "BaHf(PO4)2", "space_group": "C2/m", "property": "point defect", "of": {"defect": "Al on Hf's site"}, "method": {"name": "r²SCAN supercell at one k-point, searched from several starting structures in PBEsol, relaxed in VASP, given its energies by single points in our DFT code, corrected for its size, and set against HSE06's band edges", "program": "VASP 6.6.1 for the supercells' structures, with our DFT code for their energies, our DFT code for the band edges and the permittivity, and pydefect 0.10.1 for the correction", "known_error": "Twenty-four acceptors' levels were 0.26 eV from measured ones on average, and mostly too deep, and localised holes were up to 0.8 eV too deep; formation energies were 0.5 eV off for Schottky and Frenkel pairs, nearly all in halides, and a like calculation of neutral oxygen vacancies was 0.8 eV off. All those tests but the oxygen vacancies' had VASP's energies for the supercells, and not our DFT code's. The cells weren't relaxed again in our DFT code, which would usually change the energies only slightly. A capture's relaxation and emission peak are more sensitive to that."}, "notes": ["Charges from +1 to −1 were calculated, in a supercell of 48 atoms whose images lie 9.5 Å apart. There, at one mean-value k-point, away from Γ, VASP relaxed eight defect structures with PBEsol, and then, with r²SCAN, the best at each charge that the defect held. A relaxation stops, often at its first step in the second functional, once it is predicted to gain under 4 meV more in the first or 8 meV in the second, and that gain is counted. One that runs out of steps may have up to 50 meV left. The size correction (after Kumagai and Oba) uses a static permittivity of 8.1 to 17.8 by axis.", "The remaining notes are on the crystal's structure and ground state.", "The gap in r²SCAN is typically 20 to 30% too narrow, by our tests."], "caution": "Some of these results are doubtful; see the notes after them.", "values": {"host_band_gap_eV": 6.82, "stable_charges": [0, -1], "further_charges_may_be_stable": true, "transition_levels": [{"charges": "0/-1", "above_valence_band_eV": 1.86, "below_conduction_band_eV": 4.97, "kind": "hole localised at the defect"}], "formation_energy_with_fermi_level_at_valence_band_top_eV": {"0": 1.19, "-1": 3.04}, "formation_energy_with_fermi_level_in_mid_gap_eV": -0.37, "growth_for_these_energies": {"favours_the_defect": "most", "chemical_potentials_from_elements_at_0_K_eV": {"Al": -6.89, "Hf": -9.81}, "in_equilibrium_with": ["O₂ gas at 1000 K and 1 bar", "solid AlPO₄ from the Materials Project", "solid Ba₂P₂O₇ from the Materials Project"]}, "unpaired_electrons": {"0": 1, "-1": 0}, "capture_of_a_carrier": {"charge_before": 0, "captures": "electron", "zero_phonon_line_eV": 4.97, "relaxation_energy_eV": 1.57, "mean_phonon_energy_meV": 71, "huang_rhys_factor": null, "classical_barrier_to_nonradiative_capture_eV": 1.85, "emission_peak_if_radiative_eV": 3.4, "emission_width_at_300_K_eV": 0.84}}, "structure": {"cell": {"a": 8.546, "b": 5.313, "c": 7.892, "beta": 93.46}, "sites": [["Ba", "2a", 0, 0, 0], ["Hf", "2c", 0, 0, 0.5], ["P", "4i", 0.3636, 0, 0.719], ["O", "4i", 0.2282, 0, 0.5828], ["O", "4i", 0.313, 0, 0.8991], ["O", "8j", 0.0349, 0.2637, 0.3111]], "relaxed_in": "r²SCAN", "starting_structure": "a calculated one from the Materials Project"}, "ground_state": {"method": "r²SCAN", "program": "our DFT code", "energy_above_hull_meV_per_atom": 0, "magnetic_order": "none"}, "notes_on_the_results": {"notes": ["Aligned by the mean electrostatic potential, HSE06's valence-band top lies 0.81 eV below r²SCAN's, and its conduction-band bottom 0.43 eV above r²SCAN's, whose gap is 5.58 eV with the supercell's settings. These values leave out spin–orbit coupling, which narrows the ground state's gap by 0.02 eV. Unless it is said below, a deep level stays put while those edges move, so its depth changes by that edge's shift.", "The formation energies and levels are from single points in our DFT code with r²SCAN, at the same k-point, on the structures that VASP relaxed: the perfect cell's and the defect's at charges of 0 and −1, and also as the trapped hole distorts it. The elements' energies are our DFT code's too, as the chemical potentials are. The structures, the spins, the orbitals that decide which states count and the relaxation that follows a capture are VASP's. So are r²SCAN's own gap and band edges above, and the energy by which the perfect crystal traps a carrier, which therefore compares only roughly with the energies here.", "At the level (0/−1) the hole is localised on a pair of O that were 2.50 Å apart. Its energy is taken from the orbital that it empties, in the distorted cell with that orbital filled, since r²SCAN would spread it out, and moves with the valence-band top from r²SCAN to HSE06. It isn't known whether the defect can turn positive, since no starting structure put a second hole into the first one's distortion.", "At a charge of −1, it has 6 O at 1.87 to 1.94 Å, where Hf had 6 O at 2.02 to 2.08 Å. At a charge of 0 the defect has the localised hole. It is shared by two O, which close from 2.50 to 2.30 Å and hold 50% and 40% of its orbital.", "At a charge of 0 the defect can capture an electron from the conduction-band bottom, which frees 4.97 eV. The atoms then move, by 5.0 amu^½ Å in mass-weighted distance, and give 1.57 eV to phonons, so the emission peaks at 3.40 eV. Of that relaxation, 0.49 eV is the correction for the cell's size, mostly for the ions' polarisation beyond it. The motion and its forces are only those within the cell. By the forces that set off that motion, the phonons' mean energy is 71 meV, and so the Huang–Rhys factor is 22. That makes the band 0.78 eV wide at half its height in the cold, and 0.84 eV at 300 K. The two states' parabolas cross 1.8 eV up, which is the classical barrier to capture without light. Any error in HSE06's gap passes into these energies. Stiff modes rule the phonons' mean energy, and far softer ones the atoms' motion, so that Huang–Rhys factor can't be trusted. The electron is taken from its band's edge, though by this method it first traps itself in this crystal, by 0.84 eV, which would lower the zero-phonon line by as much. In our tests in GaN, this method's emission peaks were 0.15 to 0.9 eV too low.", "By this method a hole also traps itself in the perfect crystal, by 1.20 eV, so no more than the rest of its depth binds it to the defect.", "O₂ is taken as no richer than at 1000 K and 1 bar, and all else is at 0 K. With the Fermi level less than 3.78 eV below the conduction-band bottom its energy is below zero, so it would form until it had pushed the Fermi level back.", "Only the nearest neighbours are listed, so longer bonds may be left out. HSE06 often makes so wide a gap too narrow, by a few tenths of an eV or, in the widest, by over 2 eV, so levels may lie further from one edge or both than is given, and one just inside the true gap may be missed. The edges' error also passes into the formation energies of charged states, and of those with a shallow or localised carrier."]}, "run_times": {"this_property": ["Our DFT code, r²SCAN single point (12 atoms, 48 k-points): 9 s on 4 vCPUs (AMD EPYC).", "Our DFT code, HSE06 single point with band energies (12 atoms, 30 k-points, bands at 3 k-points): 56 s on 16 vCPUs (AMD EPYC).", "Our DFT code, r²SCAN single point with band energies (12 atoms, 108 k-points, bands at 4 k-points): 10 s on 4 vCPUs (AMD EPYC).", "Our DFT code, r²SCAN DFPT Γ-point phonons, permittivity and Born charges with their ground state (12 atoms, 48 k-points, further k-points of its own for the field's response): 26 s on 16 vCPUs (AMD EPYC).", "pydefect, finite-size charge corrections, 15 runs: 2 to 4 s each on 4 vCPUs (AMD EPYC), summing to 32 s.", "Our DFT code, r²SCAN single point, 4 runs (48 atoms, 1 k-point): from 28 s to 40 s (spin-polarised) on 4 vCPUs (Intel Xeon), summing to 2.2 min.", "Our DFT code, r²SCAN single point with band energies (12 atoms, 108 k-points, bands at 14 k-points): 21 s on 4 vCPUs (Intel Xeon).", "Its runs, timed or not, include those on the perfect crystal, and any on an element, but not those behind its hull of competing phases."]}}